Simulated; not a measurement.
{"formula": "La2Ti3O9", "space_group": "P6_3/m", "property": "refractive index and optical absorption", "method": {"name": "r²SCAN by independent particles, moved to HSE06's gap, without excitons, local fields, phonons or spin–orbit coupling", "program": "dft", "known_error": "In our tests on 54 crystals with direct gaps over 1.2 eV, it missed the refractive index measured below the gap by 3% on average, while Abbe numbers were about a quarter too high, and absorption near the edge was often only half the measured."}, "notes": ["r²SCAN misplaces the f levels of La, so the transitions from or to them are unreliable.", "The onsets share the error of HSE06's gap. In our tests on 35 oxides of early transition metals to which it gave over 4 eV, HSE06's gap was always wider than the measured one, mostly an edge of absorption, by 1.0 eV on average.", "The remaining notes are on the crystal's structure and ground state.", "In a wide-gap oxide of Ti, V, Nb, Ta, Mo or W, the gap in r²SCAN is typically 0 to 15% below the measured edge of absorption, by our tests."], "caution": "The crystal's structure or ground state is in some doubt; see the notes after the results.", "values": {"refractive_index_at_long_wavelengths": 1.93, "electronic_permittivity": 3.74, "refractive_index_at_589_nm": 1.97, "refractive_index_at_589_nm_by_polarisation": {"across c": 1.94, "along c": 2.03}, "birefringence_at_long_wavelengths": 0.086, "birefringence_at_589_nm": 0.093, "abbe_number": 34, "onset_of_direct_absorption_at_1_per_μm_eV": 5.7, "onset_above_band_gap_eV": 0.16, "onset_of_direct_absorption_at_10_per_μm_eV": 5.87, "direct_absorption_at_589_nm_per_μm": 0, "efficiency_of_an_ideal_solar_cell_0.5_μm_thick_by_direct_absorption_percent": 0.0}, "structure": {"cell": {"a": 6.924, "c": 10.632}, "sites": [["La", "4f", "1/3", "2/3", 0.0452], ["Ti", "6h", 0.3094, 0.0789, 0.25], ["O", "6h", 0.076, 0.7937, 0.25], ["O", "12i", 0.0642, 0.6202, 0.61]], "relaxed_in": "r²SCAN", "starting_structure": "a calculated one from the Materials Project"}, "ground_state": {"method": "r²SCAN", "program": "dft", "energy_above_hull_meV_per_atom": 139, "magnetic_order": "none"}, "notes_on_the_results": {"notes": ["Every transition is moved up by 1.25 eV, which makes the least direct gap 5.66 eV, as in HSE06. The band gap in HSE06 is 5.55 eV, and without phonons nothing is absorbed between the two.", "The transition across r²SCAN's least direct gap, at K, is forbidden or nearly so: its Kane energy 2|p|²/m is under 0.01 eV. The first transition at that point whose mean Kane energy is 1 eV or more lies 0.81 eV higher.", "Some polarisation reaches 1 per μm at 5.67 eV, and at 5.78 eV all of them do, a spread of 0.11 eV. By axis, it is first reached at 5.78 eV across c and 5.67 eV along c.", "Up to 13 eV, the mean ε₂, smoothed by 0.1 eV, has peaks of 5.1 at 6.7 eV and 6.6 at 9.3 eV.", "The remaining notes are on the crystal's structure and ground state.", "Another structure of this formula, one from the Materials Project in space group C2, lies 109 meV per atom below the crystal."]}, "run_times": {"this_property": ["HSE06 single point with band energies (28 atoms, 18 k-points, bands at 3 k-points): 38 s on 16 vCPUs (AMD EPYC).", "r²SCAN single point with independent-particle optics (28 atoms, 48 k-points, 281 bands, k·p interpolation between the k-points): 90 s on 4 vCPUs (AMD EPYC).", "r²SCAN single point with independent-particle optics (28 atoms, 48 k-points, 1 k-point for the optics, 129 empty bands): 23 s on 4 vCPUs (AMD EPYC).", "Together these used 18 vCPU-minutes."]}}